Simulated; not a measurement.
{"formula": "DyAlO3", "space_group": "Pnma", "property": "surface energy and band edges", "of": {"face": "(1 1 0)", "termination": "O, with half a plane of O at 0.09 Å and Dy at 0.32 Å beneath it as cut"}, "method": {"name": "r²SCAN on a slab, with HSE06 for the band edges that are marked so", "program": "our DFT code", "known_error": "In our tests on ten faces, ionisation energies were on average 0.4 eV off in HSE06 and 0.8 in r²SCAN, and up to 1.1 and 1.7 too low (MgO), and seven faces' affinities 0.3 and 0.4 eV off on average, and up to 0.9 and 1.2; the surface energy is untested."}, "notes": ["The band edges are the crystal's own, and leave out the face's states in the gap.", "The cut isn't flat, but goes round some atoms.", "The cut breaks 17.0 Dy–O (2.28 to 2.58 Å) and 12.8 Al–O (1.90 to 1.92 Å) bonds per nm², for the two new faces together.", "The band edges leave out the 4f levels of Dy, which may really lie in the gap and set the ionisation energy or the affinity.", "The slab is bare and stoichiometric. A learned potential (PET-OMat) chose its cut and starting positions, from which r²SCAN relaxed it, with its middle held. A reconstruction may have been missed.", "The remaining notes are on the crystal's structure and ground state.", "Dy is calculated as trivalent, with its 4f electrons held in the core, so their moment and levels are left out. Its PAW file is pslibrary's, regenerated with an added f projector that was set by agreement with VASP.", "The gap in r²SCAN is usually too narrow, but the 4f levels that are left out, above all Pr's and Tb's, can really lie inside a wide gap, and make the real one narrower still."], "caution": "Some of these results are doubtful; see the notes after them.", "structure": {"cell": {"a": 5.319, "b": 7.371, "c": 5.171}, "sites": [["Dy", "4c", 0.0531, 0.25, 0.4874], ["Al", "4a", 0, 0, 0], ["O", "4c", 0.4786, 0.25, 0.5844], ["O", "8d", 0.207, 0.5446, 0.7069]], "relaxed_in": "r²SCAN", "starting_structure": "a calculated one from the Materials Project", "slab": {"atoms": 100, "thickness_A": 21.6, "surface_cell": {"a": 5.17, "b": 9.09, "gamma": 90.0}}}, "values": {"surface_energy_J_per_m2": 2.03, "ionisation_energy_eV": 7.08, "electron_affinity_eV": 0.68, "ionisation_energy_hse06_eV": 7.79, "electron_affinity_hse06_eV": 0.33, "gap_at_face_eV": 4.58, "filled_surface_states_above_valence_top_eV": 0.61, "empty_surface_states_below_conduction_bottom_eV": 1.21, "tensile_surface_stress_averaged_over_directions_N_per_m": -0.2, "outer_atoms_move_out_from_slab_middle_A": {"O": -0.15}}, "ground_state": {"method": "r²SCAN", "program": "our DFT code", "energy_above_hull_meV_per_atom": 0, "magnetic_order_without_4f_moments": "none"}, "notes_on_the_results": {"notes": ["The gap is wider than any in our tests, so the band edges may be off by more than in those.", "The remaining notes are on the crystal's structure and ground state.", "Learned potentials relaxed some other structures of this formula and put them higher, and DFT didn't calculate them, so one may still be lower."]}, "run_times": {"this_property": ["The learned potential PET-OMat, first guess at the structure, which DFT may not use (20 atoms): 10 s on 4 vCPUs (AMD EPYC).", "The learned potential PET-OMat, screening and relaxations of candidate slabs, 5 runs (at most 128 atoms): from 70 s (1 face) to 5.1 min (12 faces) on 16 vCPUs, summing to 14 min.", "Our DFT code, r²SCAN relaxation in a fixed cell, 6 runs (cell with vacuum): from 20 s (40 atoms, 12 k-points, 5 steps) to 43 s (100 atoms, 8 k-points, 5 steps) on 16 vCPUs (AMD EPYC), summing to 2.7 min.", "Our DFT code, r²SCAN single point, 8 runs: from 10 s (20 atoms, 60 k-points) to 43 s (40 atoms, 12 k-points, cell with vacuum) on 4 vCPUs (AMD EPYC), summing to 3.0 min.", "Our DFT code, r²SCAN single point, 8 runs: from 15 s (60 atoms, 6 k-points, cell with vacuum) to 3.0 min (60 atoms, 121 k-points, cell with vacuum) on 16 vCPUs (AMD EPYC), summing to 5.5 min.", "Our DFT code, r²SCAN single point with band energies, 3 runs (12 k-points, cell with vacuum): from 39 s (60 atoms, bands at 22 k-points) to 89 s (100 atoms, bands at 18 k-points) on 16 vCPUs (AMD EPYC), summing to 3.0 min.", "Our DFT code, r²SCAN single point with band energies, 2 runs (20 atoms, bands at 1 k-point): 8 s (24 k-points) and 8 s (32 k-points) on 4 vCPUs (AMD EPYC).", "Our DFT code, HSE06 single point with band energies (20 atoms, 24 k-points, bands at 4 k-points): 61 s on 16 vCPUs (AMD EPYC).", "Our DFT code, HSE06 single point, 3 runs (6 k-points, cell with vacuum): from 3.4 min (40 atoms) to 25 min (60 atoms) on 16 vCPUs (AMD EPYC), summing to 33 min.", "Together these used 16 vCPU-hours.", "These runs were for 4 cuts of its faces together."]}}